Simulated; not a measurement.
{"step": "Rh(MeCp)(chd)* + H* → Rh(chd)* + MeCpH*", "covered_by": "H*, 20 in the cell, or 11.2 a nm²", "abbreviations": {"MeCpH": "1-methylcyclopentadiene, C6H8", "MeCp": "methylcyclopentadienyl, C6H7", "chd": "1,3-cyclohexadiene, C6H8"}, "face": "Rh(211)", "about": "Part of a network of reactions for the thermal atomic layer deposition of Rh on itself. The slab was cut from the crystal at rev-vdW-DF2's lattice (a = 3.811 Å), and is 8.4 Å thick, with its lowest 50% of atoms held. It has (111) terraces three atoms wide, between (100) steps. In rev-vdW-DF2's tests of this slab with Cl, CO and an adatom, a finer k-mesh than the energies' moved an energy of adsorption by up to 0.02 eV (1.3%), a wider cell (where the site was the same) by 0.006 eV (0.4%), and more held layers by 0.03 eV (1.7%), where the percentages are of those energies' mean size. The clean slab has no moment in rev-vdW-DF2, but r²SCAN+rVV10 has a magnetic state that is 2 meV an atom lower, which isn't used.", "method": "Plane-wave PAW DFT in our DFT code. rev-vdW-DF2 made the structures and vibrations, from starts that learned potentials proposed, and r²SCAN+rVV10, optB88-vdW and RPBE are single points on those structures. optB88-vdW is close kin to rev-vdW-DF2, so their agreement shows little. RPBE has no dispersion, so it binds large fragments too weakly, to the slab and to each other. A star marks what is adsorbed. Energies are electronic, with no zero-point energy unless they say so. PET-MAD ran with D3 dispersion. The slab is Rh120, with its lowest 60 atoms held, in a cell of 1.78 nm² by 27.5 Å, with a dipole correction. Its k-mesh is 2×2 shifted for structures and 2×2 shifted for energies, which are extrapolated from a Gaussian smearing of 0.2 eV. Each energy had a search for lower electronic states. rev-vdW-DF2's also tested for a magnet, and the other methods have spin only where it found one. In a bond or a structure the slab's atoms are marked (s) and the layer's (l), and z is from the slab's highest atom under the layer alone. Atoms count as bonded within 1.22 times the sum of their covalent radii plus 0.1 Å, and hollows of different stacking aren't told apart. Wavenumbers are with the slab held still, so by the reduced mass the stretch of a bond to one of its atoms is too low, by up to about half where that atom is much the lighter. The layer is held still too, so the stretch of a heavy atom's bond to one of its light atoms can be several times too low. The layer's copies are spectators, and whatever the equation names is added to them. Every structure has that same count, which stay whole on the slab but are arranged anew, and its energy is taken against the layer alone, as its own search arranged it, which needn't be the lowest way. What is added can squeeze the spectators into the rest of a small cell, which can cost more than on a wide face at this coverage. Only a metal atom that is added, bare or in a complex, may bond to spectators, and not if one of its ligands is their like. Any other bond to one counts as another species, and so as another step. Whether such a layer would form, or last at a process's temperature, isn't tested here. Each reactant and product is at its lowest found, in a cell of its own with the whole layer. But Rh(MeCp)(chd)* was sought by landing the free molecule, so a lower form may lie behind a barrier. A path may pass through such a form, and the values still count from the given one.", "the_layer_alone_in_rev-vdW-DF2": {"copies_by_their_bonds": {"H to 2 Rh": 10, "H to 3 Rh": 10}}, "search": "The learned potential PET-MAD began 32 scans, tried tops in 64 further arrangements of the spectators, and refined the lowest. DFT tried 2 of its lowest paths, and a lower one may exist. Moves between sites, of the spectators too, are taken to be faster than the step.", "known_errors": ["Against 15 barriers of small molecules on Ru, Rh, Ir and NiAl, derived from measurements (three are those of functionals that match molecular beams, one of them RPBE), the mean absolute error was 0.41 eV (46% of the mean size) in rev-vdW-DF2, 0.50 (55%) in r²SCAN+rVV10, 0.35 (39%) in optB88-vdW and 0.16 (18%) in RPBE. On average rev-vdW-DF2 put the 7 from the gas 0.56 eV (77%) too low, the 5 splittings on the surface 0.29 eV (31%) too low and the 3 recombinations 0.28 eV (22%) too high. In rev-vdW-DF2, 29 differences between them of over 0.2 eV (0.87 on average) were 58% off, and 86% had the right sign. So rev-vdW-DF2 missed our pass mark (0.2 eV and 25%, with differences under 50% off and 85% right in sign). RPBE met it. Trends between faces are barely tested. No measured case had a halogen, a precursor or a large ligand, or was on Mo or a silicide.", "In all 26 whole reactions that were checked against tabulated enthalpies (of metal halides, carbonyls and RuO₄), all four methods put the way from the gaseous precursor to the film too far uphill, by a mean 1.6 to 1.9 eV a molecule (47% to 57% of the mean size). Their spread doesn't show this error, and how it's shared among the steps is unknown.", "That check is of clean faces. Among spectators only two values were checked, water's binding among O on Ru and CO's barrier to burning among O on Rh (with 0.44 of a layer, against the measured 0.5), and the mean absolute error was 0.18 eV (20% of the mean size) in rev-vdW-DF2, 0.33 (37%) in r²SCAN+rVV10, 0.18 (21%) in optB88-vdW and 0.27 (30%) in RPBE. These are too few for a pass.", "A lower arrangement may exist. A fragment that is no step's reactant has seldom had such a start.", "Of 161 random states and tops on covered faces, a search twice as long from another seed found one lower by over 0.1 eV for 29 (18%), by 1.12 eV at most, and only a higher one for 25. It found one for 1 of the 2 that had none.", "In 14 random cases with no spin in the narrower cells, VASP's r²SCAN+rVV10 gave the saddles' heights over their two ends within 0.008 eV of this program's on average (1.0% of their mean size), and 0.04 eV at worst."], "outcome": "On the lowest proposed path DFT couldn't converge this step's saddle, so the barrier is only an estimate, which may be too high or too low. The top is no stationary point: DFT relaxed it with its reacting coordinates held where PET-MAD's path was highest, and with springs on any other bond within the adsorbate that was about to part. ", "top_above_the_reactants_eV": {"clean": {"rev-vdW-DF2": 1.21, "r²SCAN+rVV10": 1.38, "optB88-vdW": 1.24}}, "in_rev-vdW-DF2": {"apart": {"Rh(MeCp)(chd)*": "Rh to 5 Rh; C to 1 Rh (×4)", "H*": "H to 2 Rh"}, "at_the_top": {"bonds_to_the_slab_Å": {"Rh1–Rh(s)": [2.71, 2.8, 2.82, 2.82, 2.87], "C6–Rh(s)": [2.18], "C9–Rh(s)": [2.16], "C11–Rh(s)": [2.21], "C13–Rh(s)": [2.13], "C17–Rh(s)": [2.43]}, "own_bonds_Å": {"C2–C6": 1.5, "Rh1–C7": 2.45, "C6–C7": 1.51, "C7–C9": 1.5, "C9–C11": 1.44, "C6–C13": 1.49, "C11–C13": 1.46, "Rh1–C15": 2.2, "Rh1–C17": 2.19, "C15–C17": 1.44, "Rh1–C19": 2.26, "C17–C19": 1.43, "C19–C21": 1.51, "C21–C24": 1.54, "Rh1–C27": 2.33, "C15–C27": 1.4, "C24–C27": 1.51, "Rh1–H29": 1.77}, "bader_charge_e": 0.08, "bader_charges_e": {"Rh1": 0.23, "C2": 0.02, "C6": -0.06, "C7": -0.1, "C9": -0.07, "C11": -0.1, "C13": -0.08, "C15": -0.07, "C17": -0.14, "C19": -0.07, "C21": 0.05, "C24": 0.05, "C27": -0.07}, "work_function_eV": {"the_layer_alone": 5.7, "with_it": 4.28}, "wavenumbers_cm-1": "946i 56 76 87 92 101 108 120 130 153 188 211 216 247 279 281 305 320 330 373 399 406 521 527 538 545 580 630 735 762 765 774 786 813 815 832 853 886 895 899 914 928 962 969 973 985 996 999 1011 1051 1095 1117 1130 1154 1163 1190 1214 1245 1254 1279 1282 1309 1315 1327 1341 1376 1389 1404 1412 1426 1448 1467 2744 2865 2910 2916 2924 2949 2975 2998 3027 3029 3038 3044 3048 3092 3109", "to_the_nearest_spectators_Å": ["H5–H(l) 2.23", "H18–H(l) 2.40", "H4–H(l) 2.41"]}}, "notes": ["Some of the clean face's values are from a cell of another width."], "doubts": ["Some of these results are doubtful; see the notes after them."], "notes_on_the_results": {"doubts": ["Rh(MeCp)(chd)* has a ring that lies on the surface, and holds its Rh by only one carbon, so it's well on the way to splitting.", "Rh(MeCp)(chd)* on the clean face has a ring that lies on the slab, and holds its Rh by only one carbon, so it's well on the way to splitting.", "On the clean face, past the top the new bond has formed, but the products are still joined. DFT didn't follow the rest of the way, so the barrier may be too low."]}, "run_times": ["a search for a fragment's layers with the learned potential PET-MAD (162 atoms): 3,652 s on 16 vCPUs (AMD EPYC).", "anneals by molecular dynamics, and relaxations with a learned potential, and not DFT (140 atoms): 106 s on one shared H100.", "relaxations with a learned potential, and not DFT (140 atoms): 1 s on one shared H100.", "rev-vdW-DF2 relaxation of a slab in our DFT code, 4 runs (140 atoms): 114 to 231 s each on 16 vCPUs (AMD EPYC).", "rev-vdW-DF2 single point on a slab in our DFT code, with a search for lower electronic states, 4 runs (140 to 169 atoms): 77 to 1,601 s each on 16 vCPUs (AMD EPYC, Intel Xeon).", "a search for a fragment's poses with the learned potential PET-MAD (148 atoms): 2,821 s on 16 vCPUs (AMD EPYC).", "a search for a step's saddles with the learned potential PET-MAD, 2 runs (149 to 169 atoms): 4,338 to 11,529 s each on 16 vCPUs (AMD EPYC, Intel Xeon).", "a search for a fragment's poses among spectators with the learned potential PET-MAD (168 atoms): 1,976 s on 16 vCPUs (Intel Xeon).", "rev-vdW-DF2 search for a saddle and its ends in our DFT code, with the learned potential PET-MAD choosing the steps (169 atoms): 15,667 s on 16 vCPUs (AMD EPYC).", "r²SCAN+rVV10 single point on a slab in our DFT code, with a search for lower electronic states, 2 runs (140 to 169 atoms): 224 to 401 s each on 16 vCPUs (AMD EPYC, Intel Xeon).", "optB88-vdW single point on a slab in our DFT code, with a search for lower electronic states, 2 runs (140 to 169 atoms): 86 to 212 s each on 16 vCPUs (AMD EPYC, Intel Xeon).", "RPBE single point on a slab in our DFT code, with a search for lower electronic states, 2 runs (140 to 169 atoms): 63 to 176 s each on 16 vCPUs (AMD EPYC, Intel Xeon).", "rev-vdW-DF2 force constants of an adsorbate by finite differences in our DFT code, 5 runs (169 atoms): 3,075 to 4,945 s each on 16 vCPUs (Intel Xeon)."]}